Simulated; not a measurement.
{"formula": "K2Pb(SO4)2", "space_group": "R-3m", "property": "point defect", "of": {"defect": "Tm on Pb's site"}, "method": {"name": "r²SCAN supercell at one k-point, searched from several starting structures in PBEsol, corrected for its size, and set against HSE06's band edges, with the 4f electrons of Tm held in the core, as many as Tm³⁺ has", "program": "VASP 6.6.1, with our DFT code for the band edges and the permittivity, and pydefect 0.10.1 for the correction", "known_error": "This sort of defect wasn't checked systematically, but donors' levels deeper than 0.1 eV were 0.4 eV from measured ones on average, and anion vacancies' 0.6 eV; any level at which the 4f shell of Tm gains or loses an electron is missing, and so is any charge that needs one; formation energies were 0.5 eV off for Schottky and Frenkel pairs, nearly all in halides, and a like calculation of neutral oxygen vacancies was 0.8 eV off."}, "notes": ["Charges from +1 to −1 were calculated, in a supercell of 78 atoms whose images lie 10.9 Å apart. There, at one mean-value k-point, away from Γ, VASP relaxed nine defect structures with PBEsol, and then, with r²SCAN, the best at each charge that the defect held. A relaxation stops, often at its first step in the second functional, once it is predicted to gain under 4 meV more in the first or 8 meV in the second, and that gain is counted. One that runs out of steps may have up to 50 meV left. The size correction (after Kumagai and Oba) uses a static permittivity of 8 to 45 by axis.", "The band edges are HSE06's, by our DFT code, 6.1 eV apart. Aligned by the mean electrostatic potential, HSE06's valence-band top lies 0.67 eV below r²SCAN's, and its conduction-band bottom 0.25 eV above r²SCAN's, whose gap is 5.15 eV with the supercell's settings. These values leave out spin–orbit coupling, which narrows the ground state's gap by 0.72 eV. Unless it is said below, a deep level stays put while those edges move, so its depth changes by that edge's shift.", "Only the nearest neighbours are listed, so longer bonds may be left out.", "The remaining notes are on the crystal's structure and ground state.", "The gap in r²SCAN is typically 20 to 30% too narrow, by our tests.", "With spin–orbit coupling a gap in r²SCAN is usually too narrow, so it needn't be nearer the real one than the gap without."], "caution": "Some of these results are doubtful; see the notes after them.", "structure": {"cell": {"a": 5.495, "c": 20.831}, "sites": [["K", "6c", 0, 0, 0.2019], ["Pb", "3a", 0, 0, 0], ["S", "6c", 0, 0, 0.4022], ["O", "6c", 0, 0, 0.3315], ["O", "18h", 0.1471, 0.8529, 0.5734]], "relaxed_in": "r²SCAN", "starting_structure": "a measured one from the Crystallography Open Database"}, "values": {"stable_charges": null, "transition_levels": null, "formation_energy_with_fermi_level_at_valence_band_top_eV": null, "formation_energy_with_fermi_level_in_mid_gap_eV": null}, "ground_state": {"method": "r²SCAN", "program": "our DFT code", "energy_above_hull_meV_per_atom": 0, "magnetic_order": "none"}, "notes_on_the_results": {"notes": ["The defect's levels aren't settled, since at a charge of −1 the whole cell rearranged. Started from the same rearrangement, the perfect supercell gains nothing that matters in PBEsol, so the rearrangement is the defect's own, and reaches too far for this cell.", "The study goes on without counting those runs of the defect, so none of the numbers below is settled. That leaves no calculated state at a charge of −1, though one there may be stable. It may lie far lower, so any formation energy below may be far too high, and any charge beyond those that were calculated is a guess. As the Fermi level rises through the gap, the defect's charge goes from +1 to 0. (+1/0) lies 4.82 eV above the valence-band top and 1.25 eV below the conduction-band bottom: its electron traps itself on a single Pb (one with 8 O neighbours). That comes from the closed shell's own orbital, counted from the band edge, which avoids the self-interaction that spreads such a carrier. This level moves with that edge, so HSE06's shift is no part of its depth.", "At a charge of +1, it has 9 O at 2.30 to 3.32 Å, where Pb had 12 O at 2.63 to 3.17 Å (of which 3 O are now 3.47 to 3.80 Å away), and lies 0.4 Å off the site. At a charge of 0 the defect has the trapped electron. 75% of its orbital is on one Pb. The Pb's 8 bonds to O, of 2.65 to 2.72 Å, change by between −0.07 and +0.53 Å. The Pb moves 0.20 Å relative to those neighbours.", "Formation energy, not settled: 0.52 eV with the Fermi level in mid-gap (−2.51 eV at the valence-band top and 2.30 eV at the conduction-band bottom), under the conditions of growth that favour the defect most, with chemical potentials, counted from the elements at 0 K, of −6.92 eV for Tm and −0.89 eV for Pb, in equilibrium with solid K₂SO₄ from the Materials Project, solid PbS from the Materials Project, solid Tm₂O₂(SO₄) (structure by analogy) and solid KTm(SO₄)₂ (structure by analogy). Where the energy is below zero, the defect would form until it had moved the Fermi level.", "At a charge of 0 the defect can capture a hole from the valence-band top, which frees 4.82 eV. Its luminescence isn't settled, since its levels aren't, so these numbers are only for information. The atoms then move, by 6.4 amu^½ Å in mass-weighted distance, and give 1.43 eV to phonons, so the emission peaks at 3.39 eV. Of that relaxation, 0.52 eV is the correction for the cell's size, mostly for the ions' polarisation beyond it. The motion and its forces are only those within the cell. By the forces that set off that motion, the phonons' mean energy is 50 meV, and so the Huang–Rhys factor is 28. That makes the band 0.63 eV wide at half its height in the cold, and 0.73 eV at 300 K. The two states' parabolas cross 2.0 eV up, which is the classical barrier to capture without light. Any error in HSE06's gap passes into these energies.", "At a charge of −1 at least one starting structure didn't settle, or rearranged the whole cell, and is left out. The 4f electrons of Tm are held in the core, so any band edge, level or trapping that they would bring is left out. At a charge of −1 the extra electrons spread widely from each of the search's usual starting structures that settled in PBEsol, whose conduction band lies too low. So three distorted starting structures were relaxed again at a k-point where that band lies 0.24 eV higher. The lowest structure that kept those electrons localised is the best at that charge back at the usual k-point, but its distortion reaches too far for this cell. A DX centre isn't ruled out.", "These further numbers aren't settled. A state at a charge of −1 isn't counted, since the whole cell rearranged. If it is counted, then by r²SCAN's own states, at +1 and −1, without the trapped one, (+1/−1) lies 0.49 eV below the conduction-band bottom.", "The remaining notes are on the crystal's structure and ground state.", "Learned potentials relaxed some other structures of this formula and put them higher, and DFT didn't calculate them, so one may still be lower."]}, "run_times": {"this_property": ["Our DFT code, r²SCAN single point, 2 runs (13 atoms): 7 s (108 k-points) and 9 s (245 k-points) on 4 vCPUs (AMD EPYC).", "Our DFT code, HSE06 single point with band energies (13 atoms, 36 k-points, bands at 3 k-points): 33 s on 16 vCPUs (AMD EPYC).", "Our DFT code, r²SCAN single point with band energies (13 atoms, 108 k-points, bands at 4 k-points): 6 s on 4 vCPUs (AMD EPYC).", "Our DFT code, r²SCAN DFPT Γ-point phonons, permittivity and Born charges with their ground state (13 atoms, 108 k-points, further k-points of its own for the field's response): 24 s on 16 vCPUs (AMD EPYC).", "pydefect, finite-size charge corrections, 18 runs: 2 to 4 s each on 4 vCPUs, summing to 55 s.", "Its runs, timed or not, include those on the perfect crystal, and any on an element, but not those behind its hull of competing phases."]}}